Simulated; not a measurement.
{"formula": "La2Pd6Si", "space_group": "R-3m", "property": "optical response and colour of a metal", "method": {"name": "r²SCAN", "program": "dft", "known_error": "In our tests on 21 metals, its reflectance near 633 nm missed the measured one by 4 percentage points in the median, but by 19 to 28 in copper, TiN and AuAl₂, and in an earlier test by 38 in VN."}, "notes": ["The spectrum is that of independent particles, without local fields or spin–orbit coupling. The free electrons' damping isn't calculated, but taken as 0.1 eV. The transitions between bands are smeared by 0.1 eV, and their lifetimes, which would smooth peaks and dips, are left out.", "A reflectance is a flat surface's at normal incidence, and the colour is that of its mirror reflection in daylight. They and ε are means over polarisations. The film is free-standing and has that mean ε, and the sunlight is AM1.5G. The sphere is far smaller than the wavelength, and a value for a range is a mean over photon energy.", "r²SCAN misplaces the f levels of La, so the transitions from or to them are unreliable.", "The lowest plasmon is taken as the first energy at which ε₁ rises through zero with an ε₂ under 2, or under 5 if that zero is sharp. The strongest peak of energy loss can lie far higher. Over 8 eV ε₁ often grazes zero, so the plasmon can be many eV wide, and another zero could have counted. Its energy hasn't been tested against measurement."], "caution": "The crystal's structure or ground state is in some doubt; see the notes after the results.", "values": {"unscreened_plasma_energy_of_free_electrons_eV": 3.84, "least_unscreened_plasma_energy_over_polarisations_eV": 3.27, "polarisation_of_plasmon_and_onset": "along c", "lowest_plasmon_eV": 10.65, "interband_onset_eV": null, "reflectance_percent": {"450 nm": 49, "550 nm": 49, "633 nm": 48, "650 nm": 48}, "permittivity_at_633_nm": {"ε1": 5.0, "ε2": 16}, "interband_ε2": {"0.5 eV": 58, "0.75 eV": 31, "1 eV": 21, "1.25 eV": 16, "1.5 eV": 15, "2 eV": 16, "3 eV": 14, "5 eV": 9.3}, "colour_CIELAB": {"L*": 76, "a*": -2, "b*": 0, "C*": 2}, "sunlight_absorbed_by_an_opaque_piece_percent": 47, "daylight_through_a_10_nm_film_percent": 27, "width_of_hyperbolic_range_eV": 0.0, "absorption_of_a_small_sphere_in_water_um2_per_um3": {"400 to 700 nm": 15, "700 to 1350 nm": 7.0}, "mean_interband_ε2_from_800_to_2500_nm": 25}, "structure": {"cell": {"a": 5.809, "c": 17.262}, "sites": [["La", "6c", 0, 0, 0.2656], ["Pd", "18h", 0.1633, 0.8367, 0.5664], ["Si", "3a", 0, 0, 0]], "relaxed_in": "r²SCAN", "starting_structure": "a guess, made by putting other elements into another crystal's structure, and relaxing or resizing it with learned potentials"}, "ground_state": {"method": "r²SCAN", "program": "dft", "energy_above_hull_meV_per_atom": 0, "magnetic_order": "none"}, "notes_on_the_results": {"notes": ["The free electrons' plasma energy is 3.84 eV (3.3 across c and 4.8 along c). The plasmon is given for light polarised along c, where the crystal conducts best. That polarisation's ε₁ first rises through zero at 3.19 eV, but with an ε₂ of 7.7 that is too damped to count as a plasmon. The lowest zero that is sharp, or has little loss, is the plasmon at 10.65 eV.", "For light polarised along c, the ε₂ of the transitions between bands is already over 1 at 0.3 eV, the lowest energy that is looked at, so no onset is given. A clear window, in which it stays under 1 just above the plasmon, is looked for only where the plasmon lies under 5 eV.", "At 633 nm, by axis, ε is 9.3 + 16i across c and −3.7 + 18i along c. Depending on the polarisation, it reflects 44% across c and 56% along c, a contrast of 12 points.", "The absorption of a small sphere of it in water has no strong, clear peak between 0.5 and 5 eV, but rises to 55 μm² per μm³ by 5 eV. The sphere's plasmon needs ε₁ near −3.5 and a small ε₂.", "From 1.14 eV to 3.18 eV, ε₁ is negative for one polarisation and positive for another, and that is the widest of several such stretches. But to count as hyperbolic it has to be larger in size than ε₂ in both, and no such range is 0.05 eV wide. Within that stretch it comes nearest at 2.44 eV, where ε is 8.4 + 20i across c and −4.5 + 11i along c.", "The remaining notes are on the crystal's structure and ground state.", "Learned potentials relaxed some other structures of this formula and put them higher, and DFT didn't calculate them, so one may still be lower."]}, "run_times": {"this_property": ["r²SCAN single point with independent-particle optics (9 atoms, 432 k-points, 172 bands, k·p interpolation between the k-points): 2.0 min on 4 vCPUs (AMD EPYC)."]}}